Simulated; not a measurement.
{"formula": "BaPdSe2", "space_group": "Cmcm", "property": "lattice thermal conductivity", "of": {"temperature_K": 300}, "method": {"name": "the phonons' Boltzmann equation with three-phonon, four-phonon and isotope scattering, and wave-like tunnelling between branches, on forces from r²SCAN+rVV10", "program": "The DFT code, phono3py 4.13 and FourPhonon 1.3, with our own scripts for the force constants", "known_error": "In our test of r²SCAN near 300 K on 44 crystals that are bonded in three dimensions, it lay typically 13% above single crystals' measured values and 50% above polycrystals', and one in ten was off by a factor of 2."}, "notes": ["The crystal is taken as perfectly ordered, and any mixing of its elements on one kind of site, as in a solid solution, would usually lower the conductivity, and greatly if their masses differ widely.", "The conductivity is a mean over directions, for the perfect lattice as it is at 0 K, whether or not that survives to this temperature.", "The force constants were fitted to the forces in 140 randomly displaced supercells, without the long-range forces of Born charges, for which the crystal's gap in r²SCAN+rVV10 is too narrow.", "The strongest bonds set the cubic forces' share, which says little of a loosely held atom.", "The carriers' medians are weighted by the heat that each mode carries, and that of the free path needn't be the product of the other two. These medians follow whichever modes still carry the heat, so more scattering can raise them.", "Branches are counted from the lowest at each wavevector.", "The phonons' mesh has 1,386 wavevectors, and a listed mode's share of the heat is that of all its equivalent wavevectors together. The modes nearest Γ also stand for the longer waves that the mesh misses, so their shares, and those of the lowest frequencies, depend on the mesh. The four-phonon rates are sampled at random, so the lifetime and share of a mode that is scattered mostly that way can be far off.", "Tunnelling between branches is in the conductivity, and is left out of the shares of the heat and of the medians.", "Wavevectors q are in the reciprocal axes of the conventional cell. After ≡ comes the shortest equivalent one."], "caution": "The crystal's structure or ground state is in some doubt; see the notes after the results.", "values": {"conductivity_W_per_m_K": 1.5, "conductivity_by_axis_W_per_m_K": {"a": 1.3, "b": 1.4, "c": 1.7}, "isotopically_pure_conductivity_W_per_m_K": 1.5, "conductivity_in_100_nm_grains_W_per_m_K": 1.2, "conductivity_by_axis_within_one_100_nm_grain_W_per_m_K": {"a": 1.1, "b": 1.1, "c": 1.5}, "frequency_below_which_heat_is_carried_in_100_nm_grains_cm-1": {"50%": 50, "90%": 162}, "percent_of_heat_by_the_lowest_three_branches_in_100_nm_grains": 53, "lattice_thermal_diffusivity_mm2_per_s": 1.0, "isochoric_heat_capacity_MJ_per_m3_K": 1.42, "heat_carriers": {"median_free_path_nm": 7.6, "median_speed_km_per_s": 1.5, "median_lifetime_ps": 5.2, "percent_of_heat_capacity_that_carries_half_the_heat": 3.7}, "frequency_below_which_heat_is_carried_cm-1": {"50%": 44, "90%": 137}, "percent_of_heat_by_frequency_cm-1": {"0 to 20": 19, "20 to 40": 25, "40 to 60": 24, "60 to 80": 8, "80 to 100": 9, "100 to 120": 4, "120 to 140": 2, "140 to 160": 2, "160 to 180": 2, "180 to 200": 2, "over 200": 5}, "percent_of_heat_by_branch": {"1": 17, "2": 21, "3": 23, "4": 5, "5": 3, "6": 2, "7 to 24": 29}, "modes_that_carry_the_most_heat": [{"branch": 3, "at": "q = (0, 1/7, 0)", "equivalent_wavevectors": 2, "frequency_cm-1": 16, "speed_km_per_s": 3.5, "lifetime_ps": 110, "percent_of_heat": 3.9}, {"branch": 3, "at": "q = (1/9, 0, 0)", "equivalent_wavevectors": 2, "frequency_cm-1": 18, "speed_km_per_s": 3.4, "lifetime_ps": 52, "percent_of_heat": 2.3}, {"branch": 1, "at": "q = (0, 1/7, 0)", "equivalent_wavevectors": 2, "frequency_cm-1": 6, "speed_km_per_s": 1.4, "lifetime_ps": 350, "percent_of_heat": 1.9}, {"branch": 1, "at": "q = (0, 0, 1/11)", "equivalent_wavevectors": 2, "frequency_cm-1": 8, "speed_km_per_s": 1.5, "lifetime_ps": 180, "percent_of_heat": 1.6}, {"branch": 3, "at": "q = (0, 1/7, 1/11)", "equivalent_wavevectors": 4, "frequency_cm-1": 21, "speed_km_per_s": 3.0, "lifetime_ps": 26, "percent_of_heat": 1.5}, {"branch": 2, "at": "q = (1/9, 1/7, 0)", "equivalent_wavevectors": 4, "frequency_cm-1": 13, "speed_km_per_s": 1.8, "lifetime_ps": 66, "percent_of_heat": 1.3}, {"branch": 3, "at": "q = (0, 2/7, 1/11)", "equivalent_wavevectors": 4, "frequency_cm-1": 32, "speed_km_per_s": 3.0, "lifetime_ps": 27, "percent_of_heat": 1.1}, {"branch": 2, "at": "q = (1/9, 0, 1/11)", "equivalent_wavevectors": 4, "frequency_cm-1": 15, "speed_km_per_s": 1.9, "lifetime_ps": 46, "percent_of_heat": 1.0}], "heat_capacity_weighted_anharmonic_linewidth_percent_of_frequency": 2.6, "cubic_forces_at_classical_thermal_displacements_percent_of_harmonic": 22, "four_phonon_percent_of_heat_carrying_phonons_scattering": 16, "tunnelling_percent_of_conductivity": 6}, "structure": {"cell": {"a": 7.083, "b": 11.057, "c": 5.739}, "sites": [["Ba", "4c", 0, 0.3513, 0.25], ["Pd", "4a", 0, 0, 0], ["Se", "8g", 0.2401, 0.1004, 0.25]], "relaxed_in": "r²SCAN+rVV10", "starting_structure": "a calculated one from the Alexandria database"}, "ground_state": {"method": "r²SCAN+rVV10", "program": "dft", "energy_above_hull_meV_per_atom": 32, "magnetic_order": "none"}, "notes_on_the_results": {"notes": ["The conductivity would be 21% higher without four-phonon scattering, and 1% lower in the relaxation-time approximation.", "Our own correction for the longest sound waves, which phono3py's mesh samples poorly, gives 7% of the conductivity.", "The grains' walls are taken to scatter every phonon. The conductivity in grains includes 0.09 W/(m K) of tunnelling, which was calculated again with the walls' scattering added to the modes' widths. The values by axis within one grain include tunnelling.", "Tunnelling isn't calculated again for the mean values without four-phonon scattering and with one isotope of each element, but is held at 0.09 W/(m K).", "By the fitted force constants, the lowest optical mode at Γ is 43 cm⁻¹, with 43% of its kinetic energy on Ba, 42% on Se and 15% on Pd; and the lowest mode of the waves that double the cell, at the zone-boundary point q = (1, 0, 0) ≡ (0, 1, 0), is 27 cm⁻¹, moving the atoms mostly along c, with 35% of its kinetic energy on Ba, 35% on Se and 30% on Pd. Under 40 cm⁻¹ the fit can be off by tens of cm⁻¹, and can hide a weak instability. A mode can be low because its atoms are heavy, so these shares needn't show which atom is held most loosely.", "A separate calculation of its harmonic spectrum, by frozen waves, found no imaginary mode at its own wavevectors.", "The remaining notes are on the crystal's structure and ground state.", "In r²SCAN+rVV10, a gap as narrow as this crystal's is often half the real one, or less."]}, "run_times": {"this_property": ["Drawing of randomly displaced supercells: 1 s on 4 vCPUs (AMD EPYC).", "r²SCAN+rVV10 single point, 144 runs: from 10 s (32 atoms, 18 k-points) to 64 s (40 atoms, 72 k-points) on 16 vCPUs, summing to 57 min.", "phono3py and FourPhonon, phonon Boltzmann transport with three-phonon scattering and randomly sampled four-phonon processes, after a fit of force constants to given forces (8 atoms, 1,386 three-phonon q-points): 5.9 min on 16 vCPUs (AMD EPYC).", "Together these used 17 vCPU-hours."]}}